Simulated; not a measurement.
{"formula": "Ba2CaS3", "space_group": "Immm", "property": "core-level shift in X-ray photoemission", "of": {"line": "S 2p", "reference": "2H-TaS₂, in space group 194"}, "method": {"name": "r²SCAN without spin–orbit coupling, with a core electron taken out of one atom in a supercell of 48 atoms, and the valence electrons relaxed (ΔSCF). Our own script subtracts the reference crystal's result", "program": "VASP 6.6.1, with our DFT code and pydefect 0.10.1 for a charged supercell's images", "known_error": "In our tests on 31 lines of mostly covalent crystals with a gap and no oxygen or halogen, it missed the measured shifts by 0.3 eV on average, usually too high, and by about 0.9 in diamond, AlN and ZnS, while in ionic oxides most shifts were about 1 eV too high."}, "notes": ["The hole leaves the supercell charged. The screening part includes a correction of +0.40 eV for its periodic images, with the electrons' permittivity of 4.5 that our DFT code gives in r²SCAN.", "Counted from the valence band's top, as the known error's measurements of such crystals are too, a shift tells as much of that top as of the atom's charge. Counted from the Fermi level, as most spectra are, the line would lie higher by up to that top's real distance from the conduction band. The top is r²SCAN's, whose error differs between kinds of state, so a small shift between two crystals with unlike tops may be the functional's.", "The sites of S are numbered as the structure lists them, and a value without a site is the mean over its atoms.", "A positive shift is a higher binding energy than the reference's. The initial-state part is from the level's depth in the ground state, and the screening part is positive where the hole is screened less well than in the reference. Satellites, vibrations and surfaces are left out.", "The level's depth is from the crystal's own cell, and the screening part from two runs of the supercell with the same settings, with the hole and without. There the hole's atom is a species of its own, and the others may have softer PAW files.", "The reference was calculated at its measured structure.", "The remaining notes are on the crystal's structure and ground state.", "The gap in r²SCAN+rVV10 is typically 20 to 30% too narrow, by our tests."], "structure": {"cell": {"a": 4.321, "b": 6.219, "c": 13.119}, "sites": [["Ba", "4i", 0, 0, 0.3318], ["Ca", "2a", 0, 0, 0], ["S", "2d", 0.5, 0, 0.5], ["S", "4j", 0.5, 0, 0.1497]], "relaxed_in": "r²SCAN+rVV10", "starting_structure": "a calculated one from the Alexandria database"}, "values": {"binding_energy_from_the_valence_band_top_eV": 159.56, "binding_energy_shift_eV": -1.25, "initial_state_part_eV": -2.14, "screening_part_eV": 0.89, "binding_energy_from_the_valence_band_top_by_site_eV": {"S1": 159.49, "S2": 159.59}, "binding_energy_shift_by_site_eV": {"S1": -1.32, "S2": -1.22}, "initial_state_part_by_site_eV": {"S1": -2.2, "S2": -2.12}, "screening_part_by_site_eV": {"S1": 0.88, "S2": 0.9}, "counted_from": "the valence band's top", "reference_counted_from": "the Fermi level"}, "ground_state": {"method": "r²SCAN+rVV10", "program": "our DFT code", "energy_above_hull_meV_per_atom": 62, "magnetic_order": "none"}, "run_times": {"this_property": ["Our DFT code, r²SCAN DFPT permittivity and Born charges with their ground state (6 atoms, 120 k-points, further k-points of its own for the field's response): 7 s on 16 vCPUs (AMD EPYC).", "pydefect, image-charge correction: 2 s on 4 vCPUs (AMD EPYC).", "Its runs, timed or not, include those on its reference."]}}